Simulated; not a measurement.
{"formula": "MgZn2TeO6", "space_group": "C2/c", "property": "lattice thermal conductivity", "of": {"temperature_K": 300}, "method": {"name": "the phonons' Boltzmann equation with three-phonon, four-phonon and isotope scattering, and wave-like tunnelling between branches, on forces from r²SCAN", "program": "The DFT code, phono3py 4.13 and FourPhonon 1.3, with our own scripts for the force constants", "known_error": "In our test of r²SCAN near 300 K on 44 crystals that are bonded in three dimensions, it lay typically 13% above single crystals' measured values and 50% above polycrystals', and one in ten was off by a factor of 2."}, "notes": ["The crystal is taken as perfectly ordered, and any mixing of its elements on one kind of site, as in a solid solution, would usually lower the conductivity, and greatly if their masses differ widely.", "The conductivity is a mean over directions, for the perfect lattice as it is at 0 K, whether or not that survives to this temperature.", "The force constants were fitted to the forces in 70 randomly displaced supercells, with Born charges found by perturbation theory with r²SCAN.", "The strongest bonds set the cubic forces' share, which says little of a loosely held atom.", "The carriers' medians are weighted by the heat that each mode carries, and that of the free path needn't be the product of the other two. These medians follow whichever modes still carry the heat, so more scattering can raise them.", "Branches are counted from the lowest at each wavevector.", "The phonons' mesh has 350 wavevectors, and a listed mode's share of the heat is that of all its equivalent wavevectors together. The modes nearest Γ also stand for the longer waves that the mesh misses, so their shares, and those of the lowest frequencies, depend on the mesh.", "Tunnelling between branches is in the conductivity, and is left out of the shares of the heat and of the medians.", "Wavevectors q are in the reciprocal axes of the conventional cell.", "The values leave out spin–orbit coupling.", "The remaining notes are on the crystal's structure and ground state.", "The gap of an oxide of Zn, Cd, In or tetravalent Sn in r²SCAN is often half the real one."], "caution": "The crystal's structure or ground state is in some doubt; see the notes after the results.", "values": {"conductivity_W_per_m_K": 3.9, "conductivity_by_axis_W_per_m_K": {"a": 4.2, "b": 4.6, "c": 3.0}, "isotopically_pure_conductivity_W_per_m_K": 4.0, "conductivity_in_100_nm_grains_W_per_m_K": 2.7, "conductivity_by_axis_within_one_100_nm_grain_W_per_m_K": {"a": 3.0, "b": 2.9, "c": 2.3}, "frequency_below_which_heat_is_carried_in_100_nm_grains_cm-1": {"50%": 62, "90%": 214}, "percent_of_heat_by_the_lowest_three_branches_in_100_nm_grains": 68, "lattice_thermal_diffusivity_mm2_per_s": 1.6, "isochoric_heat_capacity_MJ_per_m3_K": 2.48, "heat_carriers": {"median_free_path_nm": 35, "median_speed_km_per_s": 2.8, "median_lifetime_ps": 11, "percent_of_heat_capacity_that_carries_half_the_heat": 0.57}, "frequency_below_which_heat_is_carried_cm-1": {"50%": 49, "90%": 146}, "percent_of_heat_by_frequency_cm-1": {"0 to 50": 50, "50 to 75": 24, "75 to 100": 8, "100 to 125": 5, "125 to 150": 3, "150 to 175": 1, "175 to 200": 1, "200 to 225": 1, "225 to 250": 1, "over 250": 5}, "percent_of_heat_by_branch": {"1": 22, "2": 34, "3": 22, "4": 2, "5": 4, "6": 2, "7 to 60": 15}, "modes_that_carry_the_most_heat": [{"branch": 3, "at": "q = (0, 1/5, 0)", "equivalent_wavevectors": 2, "frequency_cm-1": 49, "speed_km_per_s": 6.2, "lifetime_ps": 27, "percent_of_heat": 5.1}, {"branch": 3, "at": "q = (1/5, 0, 0)", "equivalent_wavevectors": 2, "frequency_cm-1": 44, "speed_km_per_s": 6.4, "lifetime_ps": 25, "percent_of_heat": 4.1}, {"branch": 1, "at": "q = (1/5, 1/5, 0)", "equivalent_wavevectors": 4, "frequency_cm-1": 28, "speed_km_per_s": 3.4, "lifetime_ps": 44, "percent_of_heat": 4.0}, {"branch": 2, "at": "q = (0, 1/5, 0)", "equivalent_wavevectors": 2, "frequency_cm-1": 27, "speed_km_per_s": 3.5, "lifetime_ps": 56, "percent_of_heat": 3.4}, {"branch": 2, "at": "q = (1/5, 1/5, 0)", "equivalent_wavevectors": 4, "frequency_cm-1": 32, "speed_km_per_s": 3.1, "lifetime_ps": 37, "percent_of_heat": 3.0}, {"branch": 3, "at": "q = (1/5, 1/5, 0)", "equivalent_wavevectors": 4, "frequency_cm-1": 62, "speed_km_per_s": 5.4, "lifetime_ps": 11, "percent_of_heat": 2.6}, {"branch": 2, "at": "q = (0, 1/5, 1/7)", "equivalent_wavevectors": 4, "frequency_cm-1": 34, "speed_km_per_s": 3.5, "lifetime_ps": 24, "percent_of_heat": 2.5}, {"branch": 2, "at": "q = (0, 0, 1/7)", "equivalent_wavevectors": 2, "frequency_cm-1": 30, "speed_km_per_s": 3.2, "lifetime_ps": 44, "percent_of_heat": 2.4}], "heat_capacity_weighted_anharmonic_linewidth_percent_of_frequency": 2.6, "cubic_forces_at_classical_thermal_displacements_percent_of_harmonic": 15, "four_phonon_percent_of_heat_carrying_phonons_scattering": 10, "tunnelling_percent_of_conductivity": 9}, "structure": {"cell": {"a": 10.676, "b": 8.865, "c": 5.637, "beta": 110.11}, "sites": [["Mg", "4e", 0, 0.0944, 0.25], ["Zn", "8f", 0.2052, 0.4227, 0.1463], ["Te", "4e", 0, 0.7435, 0.25], ["O", "8f", 0.0877, 0.2493, 0.1061], ["O", "8f", 0.1054, 0.089, 0.6781], ["O", "8f", 0.1362, 0.4029, 0.7661]], "relaxed_in": "r²SCAN", "starting_structure": "a calculated one from the Alexandria database"}, "ground_state": {"method": "r²SCAN", "program": "dft", "energy_above_hull_meV_per_atom": 89, "magnetic_order": "none"}, "notes_on_the_results": {"notes": ["The conductivity would be 11% higher without four-phonon scattering, and unchanged in the relaxation-time approximation.", "Our own correction for the longest sound waves, which phono3py's mesh samples poorly, gives 15% of the conductivity.", "The grains' walls are taken to scatter every phonon. The conductivity in grains includes 0.36 W/(m K) of tunnelling, which was calculated again with the walls' scattering added to the modes' widths. The values by axis within one grain include tunnelling.", "Tunnelling isn't calculated again for the mean values without four-phonon scattering and with one isotope of each element, but is held at 0.36 W/(m K).", "By the fitted force constants, the lowest optical mode at Γ is 81 cm⁻¹, with 58% of its kinetic energy on Zn, 27% on Te and 13% on O; and the lowest mode of the waves that double the cell, at the zone-boundary point q = (1, 0, 0), is 42 cm⁻¹, moving the atoms mostly along c, with 37% of its kinetic energy on Zn, 33% on Te and 22% on O. A mode can be low because its atoms are heavy, so these shares needn't show which atom is held most loosely.", "A separate calculation of its harmonic spectrum, by frozen waves, found no imaginary mode at its own wavevectors.", "The remaining notes are on the crystal's structure and ground state.", "The crystal lies 89 meV per atom above another structure of this formula, one built by analogy with a form of Zn₂CoTeO₆, in space group C2/c too but with its atoms arranged differently."]}, "run_times": {"this_property": ["Drawing of randomly displaced supercells: 2 s on 4 vCPUs (Intel Xeon).", "r²SCAN single point, 70 runs: from 5 s (60 atoms, 2×2×2 k-mesh) to 37 s (100 atoms, 2×2×2 k-mesh) on 16 vCPUs, summing to 17 min.", "r²SCAN single point, 4 runs (80 atoms, 3 k-points): 15 to 48 s each on 4 vCPUs (Intel Xeon), summing to 2.0 min.", "r²SCAN DFPT permittivity and Born charges with their ground state (20 atoms, 60 k-points, further k-points of its own for the field's response): 34 s on 16 vCPUs (Intel Xeon).", "phono3py and FourPhonon, phonon Boltzmann transport with three-phonon scattering and randomly sampled four-phonon processes, after a fit of force constants to given forces (20 atoms, 350 three-phonon q-points): 5.6 min on 16 vCPUs (Intel Xeon).", "Together these used 6.2 vCPU-hours."]}}